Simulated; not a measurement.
{"formula": "Cd(HF)(AsF6)2", "space_group": "P2_1/c", "property": "Bader charges", "method": {"name": "r²SCAN, with Bader's analysis of the density", "program": "our DFT code", "known_error": "In our tests on over 100 crystals, our DFT code's and VASP's mean charges of an element differed by 0.01 e in the median, and by about 0.3 e at most, in perchlorates, where our DFT code's match a calculation with all the electrons."}, "notes": ["Sites are numbered by element in the order of the structure's list, and are given only where an element's atoms differ by 0.05 e or more.", "A Bader charge is not an oxidation state: in a salt it's usually smaller, and in an alloy it also counts how the atoms share the space.", "Our own script averages the atoms' charges, and gives any maximum of the density on a bond between two like atoms of a non-metal or metalloid to those atoms.", "The remaining notes are on the crystal's structure and ground state.", "The gap of a halide in r²SCAN is typically 25 to 35% too narrow, by our tests."], "values": {"mean_charges_e": {"Cd": 1.62, "As": 3.27, "H": 0.76, "F": -0.69}, "charges_of_unlike_sites_e": {"F1": -0.69, "F2": -0.69, "F3": -0.71, "F4": -0.7, "F5": -0.67, "F6": -0.65, "F7": -0.73, "F8": -0.65, "F9": -0.69, "F10": -0.7, "F11": -0.7, "F12": -0.65, "F13": -0.68}, "mean_basin_volumes_Å3": {"Cd": 13.2, "As": 5.0, "H": 1.3, "F": 14.4}}, "structure": {"cell": {"a": 9.411, "b": 9.345, "c": 10.562, "beta": 104.02}, "sites": [["Cd", "4e", 0.2571, 0.1718, 0.0111], ["As", "4e", 0.0036, 0.6252, 0.2986], ["As", "4e", 0.4919, 0.6667, 0.6766], ["H", "4e", 0.1876, 0.036, 0.5941], ["F", "4e", 0.0476, 0.2249, 0.0756], ["F", "4e", 0.0487, 0.5252, 0.176], ["F", "4e", 0.1054, 0.2588, 0.8166], ["F", "4e", 0.1063, 0.5118, 0.4203], ["F", "4e", 0.1485, 0.0214, 0.2054], ["F", "4e", 0.1502, 0.7341, 0.3126], ["F", "4e", 0.2402, 0.0773, 0.5381], ["F", "4e", 0.3452, 0.723, 0.1569], ["F", "4e", 0.3497, 0.0654, 0.8178], ["F", "4e", 0.3896, 0.5407, 0.5676], ["F", "4e", 0.3954, 0.2069, 0.2201], ["F", "4e", 0.4582, 0.5799, 0.807], ["F", "4e", 0.4621, 0.253, 0.9587]], "relaxed_in": "r²SCAN", "starting_structure": "a measured one from the Crystallography Open Database"}, "ground_state": {"method": "r²SCAN", "program": "our DFT code", "energy_above_hull_meV_per_atom": 0, "magnetic_order": "none"}, "notes_on_the_results": {"notes": ["The basins leave out 6% of the cell, where the density is under 0.001 electrons per bohr³."]}, "run_times": {"this_property": ["Our DFT code, r²SCAN single point with Bader charges (68 atoms, 40 k-points): 2.7 min on 16 vCPUs (Intel Xeon)."]}}